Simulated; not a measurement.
{"formula": "NaRe2O2Cl6", "space_group": "Immm", "property": "Bader charges", "method": {"name": "r²SCAN+rVV10, with Bader's analysis of the density", "program": "our DFT code", "known_error": "In our tests on over 100 crystals, our DFT code's and VASP's mean charges of an element differed by 0.01 e in the median, and by about 0.3 e at most, in perchlorates, where our DFT code's match a calculation with all the electrons."}, "notes": ["Sites are numbered by element in the order of the structure's list, and are given only where an element's atoms differ by 0.05 e or more.", "A Bader charge is not an oxidation state: in a salt it's usually smaller, and in an alloy it also counts how the atoms share the space.", "Our own script averages the atoms' charges, and gives any maximum of the density on a bond between two like atoms of a non-metal or metalloid to those atoms.", "Electrons between the atoms, as in an electride, count as an atom's unless the density has a maximum there.", "The values leave out spin–orbit coupling."], "values": {"mean_charges_e": {"Na": 0.9, "Re": 2.04, "O": -0.97, "Cl": -0.51}, "charges_of_unlike_sites_e": {"Cl1": -0.39, "Cl2": -0.56}, "mean_basin_volumes_Å3": {"Na": 9.6, "Re": 11.6, "O": 11.9, "Cl": 26.8}}, "structure": {"cell": {"a": 3.709, "b": 9.716, "c": 12.05}, "sites": [["Na", "2a", 0, 0, 0], ["Re", "4h", 0, 0.1437, 0.5], ["O", "4g", 0, 0.3565, 0], ["Cl", "4i", 0, 0, 0.3407], ["Cl", "8l", 0, 0.3258, 0.3687]], "relaxed_in": "r²SCAN+rVV10", "starting_structure": "a calculated one from the Open Quantum Materials Database"}, "ground_state": {"method": "r²SCAN+rVV10", "program": "our DFT code", "energy_above_hull_meV_per_atom": 3, "magnetic_order": "none"}, "run_times": {"this_property": ["Our DFT code, r²SCAN+rVV10 single point with Bader charges (11 atoms, 432 k-points): 16 s on 16 vCPUs (Intel Xeon)."]}}